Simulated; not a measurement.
{"formula": "NaSrGaP2", "space_group": "C2/m", "property": "relaxed structure and formation energy", "method": {"name": "r²SCAN+rVV10", "program": "dft"}, "notes": ["A learned potential took the relaxation's first steps, and DFT finished it. No distortion of lower symmetry was looked for, except any that an order of spins or orbitals brings, so the crystal may be unstable against one.", "The hull is built from a list of measured and predicted phases of these elements, in the same method. Most of those were relaxed by a learned potential and then loosely by DFT, which in a few left the potential's cell as it was.", "A label such as P1 counts that element's sites, in the structure's order.", "Our list of phases has no other structure of this formula, so none was compared."], "caution": "Some of these results are doubtful; see the notes after them.", "values": {"formation_energy_eV_per_atom": -0.762, "energy_above_hull_meV_per_atom": 89, "cohesive_energy_eV_per_atom": 3.4, "band_gap_eV": 0.82, "gap_is_direct": true, "least_direct_gap_eV": 0.82, "density_g_per_cm3": 3.29, "volume_Å3_per_atom": 24.43, "magnetic_order": "none", "dimensions_of_bonding": 3, "is_polar": false, "nearest_neighbours_Å": {"Ga–P": 2.42, "Na–P": 2.69, "Sr–P": 2.99}, "neighbours": {"Na": "4 P (1 at 2.69, 2 at 2.79 and 1 at 2.89 Å) [NaP₄, with angles of 95, 96, 113 and 135°]", "Sr": "5 P (1 at 2.99, 2 at 3.02 and 2 at 3.04 Å) [SrP₅ square pyramid]", "Ga": "4 P (2 at 2.42 and 2 at 2.51 Å) [GaP₄ tetrahedron, angles 100 to 112°]", "P1": "2 Ga at 2.51 Å, 1 Na at 2.69 Å and 3 Sr (1 at 2.99 and 2 at 3.04 Å)", "P2": "2 Ga at 2.42 Å (80° apart), 3 Na (2 at 2.79 and 1 at 2.89 Å) and 2 Sr at 3.02 Å"}, "shortest_distances_of_other_pairs_Å": {"Ga–Ga": 3.1, "Na–Na": 3.13, "Na–Ga": 3.17, "Sr–Ga": 3.52, "Na–Sr": 3.82}, "lowest_mixture_of_other_formulas": [{"formula": "Sr3Ga2P4", "space_group": "C2/c", "share_of_atoms": 0.6, "formation_energy_eV_per_atom": -1.059, "structure_is_from": "the Materials Project"}, {"formula": "Na3GaP2", "space_group": "P2_1/c", "share_of_atoms": 0.4, "formation_energy_eV_per_atom": -0.539, "structure_is_by_analogy": true}], "energy_above_that_mixture_meV_per_atom": 89}, "structure": {"cell": {"a": 15.04, "b": 4.105, "c": 10.315, "beta": 129.89}, "sites": [["Na", "4i", 0.1479, 0, 0.3976], ["Sr", "4i", 0.2873, 0, 0.8635], ["Ga", "4i", 0.4572, 0, 0.3173], ["P", "4i", 0.0835, 0, 0.8527], ["P", "4i", 0.3476, 0, 0.4149]], "relaxed_in": "r²SCAN+rVV10", "before_relaxation": {"source": "a calculated one from the Alexandria database", "space_group": "C2/m", "cell": {"a": 15.399, "b": 4.153, "c": 10.43, "beta": 130.43}, "sites": [["Na", "4i", 0.1463, 0, 0.395], ["Sr", "4i", 0.2824, 0, 0.8614], ["Ga", "4i", 0.4564, 0, 0.3167], ["P", "4i", 0.0852, 0, 0.8545], ["P", "4i", 0.3482, 0, 0.4151]]}}, "notes_on_the_results": {"notes": ["Through its 4 P, Na shares edges with 2 Na, 1 Sr and 2 Ga, and corners with 2 Na (Na–P–Na 95°), 7 Sr and 4 Ga. Through its 5 P, Sr shares edges with 1 Na, 4 Sr and 3 Ga, and corners with 7 Na and 4 Ga. Through its 4 P, Ga shares edges with 2 Na, 3 Sr and 1 Ga, and corners with 4 Na, 4 Sr and 2 Ga (Ga–P–Ga 110°).", "The formation energy is relative to bcc Na, fcc Sr (ferromagnetic in r²SCAN+rVV10, unlike the real metal; the moments lower that metal by about 8 meV per Sr atom), α-Ga and black P (measured enthalpies usually start from red P or else from white P, which lies higher).", "No moments survive from a start with parallel spins.", "The band gap is direct, at Γ.", "At its size, the gap in r²SCAN+rVV10 is typically 20 to 40% too narrow, by our tests, and can be under half the real one."], "on_the_method": {"known_error": "On compounds with a large volume per atom in our tests, it missed measured formation enthalpies by 0.06 eV per atom and volumes by 1.7% on average. Its competing phases and elements may have used any of our builds. Put on one zero, their energies agreed within 0.13 meV per atom in nine of ten, but about one magnetic run in fifty ended in another state."}}, "run_times": {"relaxation_and_ground_state": ["The learned potential PET-MAD, first guess at the structure, which DFT may not use (10 atoms): 16 s on 4 vCPUs (AMD EPYC).", "r²SCAN+rVV10 single point (10 atoms, 40 k-points, spin-polarised): 11 s on 4 vCPUs (Intel Xeon).", "r²SCAN+rVV10 single point (10 atoms, 160 k-points): 5 s on 16 vCPUs (AMD EPYC).", "r²SCAN+rVV10 relaxation (10 atoms, 81 k-points, 5 steps): 15 s on 16 vCPUs (Intel Xeon).", "r²SCAN+rVV10 single point with band energies (10 atoms, 96 k-points, bands at 168 k-points): 13 s on 16 vCPUs (Intel Xeon).", "r²SCAN+rVV10 single point with band energies (10 atoms, 96 k-points, bands at 5 k-points): 12 s on 4 vCPUs (Intel Xeon).", "Together these used 11 vCPU-minutes."]}}